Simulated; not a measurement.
{"formula": "W10GeSi5", "space_group": "I422", "property": "electric field gradients and quadrupole couplings", "method": {"name": "r²SCAN", "program": "dft", "known_error": "In our tests on 74 crystals, 83 quadrupole couplings of various elements lay typically 10% from the measured ones, and within 25% four times in five, though small ones can be far off."}, "notes": ["The gradients are for atoms at rest. Vzz is the tensor's principal value of largest size. A coupling is the size of eQVzz/h, for the isotope's tabulated quadrupole moment Q (Stone, IAEA, INDC(NDS)-0833, 2021). A site's number counts its element's sites in the structure's order.", "Spin–orbit coupling is left out, which can move the gradients at and beside W. In our tests it moved some heavy elements' by next to nothing, and Bi's in Bi₂Se₃ by over half.", "We haven't compared a gradient at W1 and W2 with measurement, so the known error doesn't cover it."], "structure": {"cell": {"a": 9.657, "c": 4.953}, "sites": [["W", "4c", 0, 0.5, 0], ["W", "16k", 0.0761, 0.2267, 0.7476], ["Ge", "2a", 0, 0, 0], ["Si", "2b", 0, 0, 0.5], ["Si", "8j", 0.3321, 0.8321, 0.25]], "relaxed_in": "r²SCAN", "starting_structure": "a calculated one from the Alexandria database"}, "values": {"sites": {"W1": {"Vzz_1e21_V_per_m2": -11.5, "asymmetry": 0.07}, "W2": {"Vzz_1e21_V_per_m2": -13.1, "asymmetry": 0.75}, "Ge": {"Vzz_1e21_V_per_m2": 8.77, "asymmetry": 0.0, "Vzz_axis": "along c (towards a neighbouring Si)", "isotope": "73Ge", "quadrupole_coupling_size_MHz": 41.6, "highest_NQR_line_MHz": 6.93}, "Si1": {"Vzz_1e21_V_per_m2": 4.08, "asymmetry": 0.0}, "Si2": {"Vzz_1e21_V_per_m2": 4.61, "asymmetry": 0.3}}}, "ground_state": {"method": "r²SCAN", "program": "dft", "energy_above_hull_meV_per_atom": 68, "magnetic_order": "none"}, "notes_on_the_results": {"notes": ["By Löwdin's projections, Ge's p orbital along the axis of Vzz holds 0.88 electrons, and the two across it 1.09 each on average. These counts move charge from anions to cations, so they compare only between sites with like neighbours, and to about 0.03 electron. In our tests such counts followed large changes of a gradient, but not always those of about 10%.", "At W1, W2, Si1 and Si2, a coarser mesh of k-points may change the gradient by up to a quarter, or by 0.04 × 10²¹ V/m² where it is small."]}, "run_times": {"this_property": ["r²SCAN single point with electric field gradients (16 atoms, 1,029 k-points): 28 s on 16 vCPUs (Intel Xeon).", "r²SCAN single point with electric field gradients (16 atoms, 375 k-points): 68 s on 4 vCPUs (Intel Xeon).", "r²SCAN single point (16 atoms, 375 k-points): 90 s on 4 vCPUs (Intel Xeon).", "Together these used 18 vCPU-minutes."]}}